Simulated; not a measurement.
{"formula": "Ca2Ga2O2Se3", "space_group": "P-3m1", "property": "lattice thermal conductivity", "of": {"temperature_K": 600}, "method": {"name": "the phonons' Boltzmann equation with three-phonon, four-phonon and isotope scattering, and wave-like tunnelling between branches, on forces from r²SCAN+rVV10", "program": "The DFT code, phono3py 4.13 and FourPhonon 1.3, with our own scripts for the force constants", "known_error": "In our test of r²SCAN+rVV10 near 300 K on 14 crystals of layers or chains, and none of molecules, it was typically a factor of 1.4 from the measured value, and mostly too high."}, "notes": ["The crystal is taken as perfectly ordered, and any mixing of its elements on one kind of site, as in a solid solution, would usually lower the conductivity, and greatly if their masses differ widely.", "The conductivity is a mean over directions, for the perfect lattice as it is at 0 K, whether or not that survives to this temperature.", "The force constants were fitted to the forces in 100 randomly displaced supercells, without the long-range forces of Born charges, for which the crystal's gap in r²SCAN+rVV10 is too narrow.", "Across weak bonds the value is the least sure: in three layered crystals, other random supercells moved it by 11 to 24%, and the ratio of the best direction to the worst by up to 37%.", "The strongest bonds set the cubic forces' share, which says little of a loosely held atom.", "The carriers' medians are weighted by the heat that each mode carries, and that of the free path needn't be the product of the other two. These medians follow whichever modes still carry the heat, so more scattering can raise them.", "The carriers' speed along a direction is only its part that way, and the figures that name no direction are of the mean.", "Branches are counted from the lowest at each wavevector.", "The phonons' mesh has 1,125 wavevectors, and a listed mode's share of the heat is that of all its equivalent wavevectors together. The modes nearest Γ also stand for the longer waves that the mesh misses, so their shares, and those of the lowest frequencies, depend on the mesh.", "Tunnelling between branches is in the conductivity, and is left out of the shares of the heat and of the medians.", "An element's sites are numbered in the order in which the structure lists them.", "Wavevectors q are in the reciprocal axes of the conventional cell."], "caution": "The crystal's structure or ground state is in some doubt; see the notes after the results.", "values": {"conductivity_W_per_m_K": 3.8, "conductivity_by_axis_W_per_m_K": {"a": 5.3, "b": 5.3, "c": 0.65}, "isotopically_pure_conductivity_W_per_m_K": 3.8, "conductivity_in_100_nm_grains_W_per_m_K": 2.7, "conductivity_by_axis_within_one_100_nm_grain_W_per_m_K": {"a": 3.9, "b": 3.9, "c": 0.41}, "frequency_below_which_heat_is_carried_in_100_nm_grains_cm-1": {"50%": 69, "90%": 148}, "percent_of_heat_by_the_lowest_three_branches_in_100_nm_grains": 56, "lattice_thermal_diffusivity_mm2_per_s": 1.9, "isochoric_heat_capacity_MJ_per_m3_K": 1.94, "heat_carriers": {"median_free_path_nm": 24, "median_speed_km_per_s": 2.4, "median_lifetime_ps": 9.7, "percent_of_heat_capacity_that_carries_half_the_heat": 1.5}, "heat_carriers_along_the_best_direction": {"median_speed_km_per_s": 2.0, "median_lifetime_ps": 9.3, "percent_of_heat_capacity_that_carries_half_the_heat": 1.0}, "heat_carriers_along_the_worst_direction": {"median_speed_km_per_s": 1.2, "median_lifetime_ps": 41, "percent_of_heat_capacity_that_carries_half_the_heat": 0.06}, "frequency_below_which_heat_is_carried_cm-1": {"50%": 54, "90%": 123}, "percent_of_heat_by_frequency_cm-1": {"0 to 20": 10, "20 to 40": 30, "40 to 60": 14, "60 to 80": 17, "80 to 100": 13, "100 to 120": 6, "120 to 140": 3, "140 to 160": 1, "160 to 180": 1, "180 to 200": 1, "over 200": 5}, "percent_of_heat_by_branch": {"1": 22, "2": 22, "3": 23, "4": 8, "5": 6, "6": 4, "7 to 27": 16}, "modes_that_carry_the_most_heat": [{"branch": 3, "at": "q = (1/15, 0, 0)", "equivalent_wavevectors": 6, "frequency_cm-1": 34, "speed_km_per_s": 4.8, "lifetime_ps": 32, "percent_of_heat": 4.9}, {"branch": 3, "at": "q = (1/15, 0, 1/5)", "equivalent_wavevectors": 6, "frequency_cm-1": 34, "speed_km_per_s": 4.4, "lifetime_ps": 31, "percent_of_heat": 3.3}, {"branch": 2, "at": "q = (1/15, 0, 0)", "equivalent_wavevectors": 6, "frequency_cm-1": 20, "speed_km_per_s": 2.9, "lifetime_ps": 56, "percent_of_heat": 3.0}, {"branch": 3, "at": "q = (0, 1/15, 1/5)", "equivalent_wavevectors": 6, "frequency_cm-1": 35, "speed_km_per_s": 4.3, "lifetime_ps": 27, "percent_of_heat": 2.8}, {"branch": 2, "at": "q = (0, 1/15, 1/5)", "equivalent_wavevectors": 6, "frequency_cm-1": 21, "speed_km_per_s": 2.7, "lifetime_ps": 69, "percent_of_heat": 2.7}, {"branch": 1, "at": "q = (1/15, 0, 0)", "equivalent_wavevectors": 6, "frequency_cm-1": 16, "speed_km_per_s": 2.7, "lifetime_ps": 39, "percent_of_heat": 2.1}, {"branch": 3, "at": "q = (0, 1/15, 2/5)", "equivalent_wavevectors": 6, "frequency_cm-1": 34, "speed_km_per_s": 3.7, "lifetime_ps": 33, "percent_of_heat": 1.7}, {"branch": 2, "at": "q = (1/15, 0, 1/5)", "equivalent_wavevectors": 6, "frequency_cm-1": 22, "speed_km_per_s": 2.7, "lifetime_ps": 37, "percent_of_heat": 1.5}], "heat_capacity_weighted_anharmonic_linewidth_percent_of_frequency": 2.8, "that_linewidth_without_four_phonon_scattering_percent": 1.7, "cubic_forces_at_classical_thermal_displacements_percent_of_harmonic": 27, "four_phonon_percent_of_heat_carrying_phonons_scattering": 11, "tunnelling_percent_of_conductivity": 5}, "structure": {"cell": {"a": 3.812, "c": 14.807}, "sites": [["Ca", "2d", "1/3", "2/3", 0.1233], ["Ga", "2d", "1/3", "2/3", 0.6859], ["O", "2d", "1/3", "2/3", 0.8057], ["Se", "1a", 0, 0, 0], ["Se", "2d", "1/3", "2/3", 0.3881]], "relaxed_in": "r²SCAN+rVV10", "starting_structure": "a calculated one, made by putting other elements into a structure from the Materials Project or the Crystallography Open Database and relaxing it with the learned potential PET-OMat"}, "ground_state": {"method": "r²SCAN+rVV10", "program": "dft", "energy_above_hull_meV_per_atom": 70, "magnetic_order": "none"}, "notes_on_the_results": {"notes": ["The conductivity would be 35% higher without four-phonon scattering, and 4% lower in the relaxation-time approximation. The rise without four-phonon scattering is more than those collisions' share suggests, partly since it rests on modes with little other scattering, which are sampled coarsely.", "Our own correction for the longest sound waves, which phono3py's mesh samples poorly, gives 10% of the conductivity.", "The grains' walls are taken to scatter every phonon. The conductivity in grains includes 0.18 W/(m K) of tunnelling, which was calculated again with the walls' scattering added to the modes' widths. The values by axis within one grain include tunnelling.", "Tunnelling isn't calculated again for the mean values without four-phonon scattering and with one isotope of each element, but is held at 0.18 W/(m K).", "By the fitted force constants, the lowest optical mode at Γ is 41 cm⁻¹, moving the atoms mostly perpendicular to c, with 51% of its kinetic energy on Se (51% on Se2) and 45% on Ga; and the lowest mode of the waves that double the cell, at A, is 15 cm⁻¹, moving the atoms mostly perpendicular to c, with 48% of its kinetic energy on Se (30% on Se2 and 18% on Se1), 27% on Ga and 18% on Ca. Under 40 cm⁻¹ the fit can be off by tens of cm⁻¹, and can hide a weak instability. A mode can be low because its atoms are heavy, so these shares needn't show which atom is held most loosely.", "A separate calculation of its harmonic spectrum, by frozen waves, found no imaginary mode at its own wavevectors.", "The remaining notes are on the crystal's structure and ground state.", "In r²SCAN+rVV10, a gap as narrow as this crystal's is often half the real one, or less."]}, "run_times": {"this_property": ["Drawing of randomly displaced supercells: 1 s on 4 vCPUs (AMD EPYC).", "r²SCAN+rVV10 single point, 104 runs: from 10 s (27 atoms, 32 k-points) to 66 s (36 atoms, 32 k-points) on 16 vCPUs, summing to 46 min.", "phono3py and FourPhonon, phonon Boltzmann transport with three-phonon scattering and randomly sampled four-phonon processes, after a fit of force constants to given forces (9 atoms, 1,125 three-phonon q-points): 4.2 min on 16 vCPUs (AMD EPYC).", "Together these used 13 vCPU-hours."]}}